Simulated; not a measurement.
{"formula": "La2MoO5", "space_group": "I4/m", "property": "effective masses", "method": {"name": "r²SCAN+U without spin–orbit coupling or phonons, as the bare bands' conductivity masses, averaged over each edge's carriers at 300 K", "program": "The DFT code and BoltzTraP2 26.3.1"}, "notes": ["A carrier's mass is the harmonic mean over directions.", "The distance to the next band is the least at one k-point, among the states within 0.1 eV of the edge.", "The masses are averaged over magnetic domains.", "The moments are held in their order, which a real crystal may have lost at 300 K. Another order, even of nearly the same energy, can halve or double a heavy mass.", "These masses can depend strongly on the U, and with the same U two codes differed by a quarter in one of our tests. Real carriers in such a crystal may hop as small polarons, which are left out.", "The remaining notes are on the crystal's structure and ground state.", "The gap in r²SCAN+U may be too narrow, but a U on Mo or W can also open a gap in a crystal that is really a metal.", "r²SCAN+U can choose the wrong magnetic order, or give one to a crystal that really has none.", "A U can give moments to a compound with one d electron that really has none, as it does the metal SrVO₃, and VO₂, whose ions really pair."], "caution": "Some of these results are doubtful; see the notes after them.", "values": {"electron_mass_mₑ": 2.4, "electron_masses_by_direction_mₑ": {"in the ab plane": 11, "along c": 0.94}, "electron_density_of_states_mass_mₑ": 12, "effective_density_of_conduction_states_at_300_K_per_cm3": 1.1e+21, "distance_to_the_next_conduction_band_of_its_spin_eV": 0.0, "hole_mass_mₑ": 6.7, "hole_masses_by_direction_mₑ": {"in the ab plane": 6.0, "along c": 8.7}, "hole_density_of_states_mass_mₑ": 11, "effective_density_of_valence_states_at_300_K_per_cm3": 8.8e+20, "distance_to_the_next_valence_band_of_its_spin_eV": 0.0}, "structure": {"cell": {"a": 8.944, "c": 6.094}, "sites": [["La", "8h", 0.109, 0.321, 0], ["Mo", "4e", 0, 0, 0.2985], ["O", "4d", 0, 0.5, 0.25], ["O", "16i", 0.0936, 0.8122, 0.2342]], "relaxed_in": "r²SCAN+U (U = 2.7 eV on Mo)", "starting_structure": "a calculated one from the Open Quantum Materials Database"}, "ground_state": {"method": "r²SCAN+U", "program": "dft", "energy_above_hull_meV_per_atom": 97, "magnetic_order": "antiferromagnetic"}, "notes_on_the_results": {"notes": ["The magnetic cell is twice as large as the crystal's primitive cell. That folds the bands, so the next band can be the same one, brought from another wavevector.", "The interpolation failed our checks on a uniform k-mesh of 120 points, so these masses are from one of 360, with any finer points near the band edges.", "The remaining notes are on the crystal's structure and ground state.", "A U works against bonds between atoms of Mo or W, and favours moments in their place: in our tests with r²SCAN, it removed the pairs of MoO₂'s measured structure, and took the real La₂Mo₂O₇ from 9 to 67 meV per atom above the hull. This crystal has such bonds, so its energy above the hull is probably too high. Here such atoms have moments and lie near enough to bond, so those moments, the structure and any gap may be false."], "on_the_method": {"known_error": "We have no test on magnets or on bands as narrow as its holes', whose masses depend strongly on the functional and the U, and whose real carriers often hop as small polarons."}}, "run_times": {"this_property": ["r²SCAN+U single point with band energies, 14 runs (32 atoms, 108 k-points, spin-polarised): from 37 s (bands at 1 k-point) to 3.3 min (bands at 320 k-points) on 16 vCPUs (AMD EPYC), summing to 32 min.", "BoltzTraP2, band interpolation and Boltzmann transport (32 atoms, 10 bands, 585 irreducible k-points): 7 s on 4 vCPUs (Intel Xeon).", "BoltzTraP2, band interpolation and Boltzmann transport (32 atoms, 10 bands, 1,696 irreducible k-points): 26 s on 32 vCPUs (AMD EPYC).", "Together these used 8.7 vCPU-hours."]}}